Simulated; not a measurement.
{"formula": "La3Zn2Al", "space_group": "P-3m1", "property": "orbital make-up of the electronic states", "method": {"name": "r²SCAN, with Löwdin's projections of the states", "program": "our DFT code", "known_error": "In our tests on 61 crystals, our DFT code and VASP agreed within 0.05 eV on a centre and 1 point on a share nine times in ten, but another choice of orbitals often changes a share by 10 to 60% of itself, and typically moves a centre by 0.1 eV, or by 0.3 for an early metal's d and 0.7 for a metal's p."}, "notes": ["Our DFT code projects the states on free atoms' orbitals, made orthogonal by Löwdin's method, and our own script averages over energy, so counts and shares are approximate.", "A shell's centre is the mean energy of the middle 80% of its filled states, over all its element's atoms, and its marks are the means around their 10% and 90% points. Its count includes its share of the bonds, so a formally empty shell has one too.", "In our tests against measurement (in arXiv:1505.05245 and arXiv:2007.11150), r²SCAN put the d states of Zn and Cd 1.6 to 3.2 eV too high.", "Energies are from the Fermi level, and states are counted down to −12 eV, or −17 for La 5d, Zn 3d and Al 3p. A shell may have gaps between its marks, so its centre is a mean and needn't be a level. Weight in a distant band can pull a mark far out, and the centre too.", "Densities of states are of both spins, and are converged to about 5%, except beside narrow peaks and in dips. Those at the Fermi level are averaged over about 0.1 eV, so beside a steep edge they take in its tail.", "The rest of the states lies in shells that aren't named, such as most elements' outer s, or in no orbital, as between the atoms. Most metals' empty p shells aren't projected on, so their neighbours' counts and shares take in part of that weight.", "The d shell of La is wide enough to take in part of the neighbours' states, so its weight in the filled states and at the Fermi level can be too high.", "The f shell of La is empty in the free atom, so its count is mixed in from other states, and its weight in the filled states and at the Fermi level depends much on the projection."], "values": {"filled_shells": {"La 5d": {"electrons_per_atom": 2.5, "centre_eV": -1.63, "lower_mark_eV": -4.4, "upper_mark_eV": -0.2}, "La 4f": {"electrons_per_atom": 0.1, "centre_eV": -0.94, "lower_mark_eV": -3.5, "upper_mark_eV": -0.1}, "Zn 3d": {"electrons_per_atom": 9.9, "centre_eV": -7.19, "lower_mark_eV": -7.2, "upper_mark_eV": -7.1}, "Al 3p": {"electrons_per_atom": 2.1, "centre_eV": -1.3, "lower_mark_eV": -3.2, "upper_mark_eV": -0.4}}, "states_at_the_fermi_level_per_eV_per_atom": 1.06, "mean_states_per_eV_per_atom_in_ranges_from_the_fermi_level": {"−1.5 to 0 eV": 0.85, "−0.3 to 0 eV": 0.94, "0 to 0.3 eV": 0.95, "0 to 1.5 eV": 1.01}, "shares_at_the_fermi_level_percent": {"La 5d": 67, "Al 3p": 10, "La 4f": 7, "Zn 3d": 1, "the rest": 15}, "states_at_the_fermi_level_per_eV_per_atom_of_its_element": {"La 5d": 1.41, "La 4f": 0.15, "Zn 3d": 0.018, "Al 3p": 0.65}}, "structure": {"cell": {"a": 5.338, "c": 13.108}, "sites": [["La", "2c", 0, 0, 0.2478], ["La", "2d", "1/3", "2/3", 0.0794], ["La", "2d", "1/3", "2/3", 0.5816], ["Zn", "1a", 0, 0, 0], ["Zn", "1b", 0, 0, 0.5], ["Zn", "2d", "1/3", "2/3", 0.8305], ["Al", "2d", "1/3", "2/3", 0.3307]], "relaxed_in": "r²SCAN", "starting_structure": "a calculated one from the Alexandria database"}, "ground_state": {"method": "r²SCAN", "program": "our DFT code", "energy_above_hull_meV_per_atom": 32, "magnetic_order": "none"}, "notes_on_the_results": {"notes": ["Within 1.5 eV of the Fermi level the density of states, per eV and atom and averaged over about 0.1 eV, is highest (1.97) at +1.10 eV. Within 1.5 eV of the Fermi level it is lowest (0.20) at +0.55 eV."]}, "run_times": {"this_property": ["Our DFT code, r²SCAN single point with density of states (12 atoms, 192 k-points, 980-point k-mesh for the density of states): 25 s on 16 vCPUs (AMD EPYC)."]}}